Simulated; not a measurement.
{"case": "Fe in place of Ga or In at the interface of In₀.₂₅Ga₀.₇₅As on GaAs(001)", "method": "The results below are calculated by density functional theory, and not measured. Each follows the name of its functional. The learned potential PET-MAD relaxed 107 starting structures. From its lowest and displacements of the best, r²SCAN in our DFT code (PAW, 500 eV, Gaussian smearing of 0.1 eV) relaxed 22 to 0.02 eV/Å on a shifted 3×3 k-mesh, and gave the listed sites' values on 7×7. The cell keeps the clean superlattice's size. HSE06, also in our DFT code, ran on the whole cell at r²SCAN's structures. Its value is its difference from r²SCAN on 2×2, added to r²SCAN's. Taking that on 2×2 with another shift instead moves the energies and shifts that are given by up to 0.09 eV. Band edges are the bulk crystal's in the same functional, placed in the cell by the potential at its atoms. A site has spin only where a moment is given, but HSE06 also allows it on the others that have no wide gap. Nothing has spin–orbit coupling.", "check_against_measurements": "Eight partition energies, of B, P and As between Si or Ge and SiGe and of Be and Zn at junctions on GaAs and InP, were compared with values worked out from measured concentrations, after scaling to the measured alloy where that differed. r²SCAN had the preferred side right in all eight and missed them by 0.05 eV (root mean square), and HSE06 by 0.07 eV, against 0.12 eV for guessing no preference. Arsenic was tested only against Ge, and the values on Si are means over two ordered alloys, of which that with 25% Ge gave P no preference. No measurement tested the segregation energies to the interface itself, the shifts, the offsets, any interstitial, any other dopant or host, or any other sort of junction.", "numerical_checks": "In 13 cases at such junctions, r²SCAN single points in VASP came within 0.02 eV of our DFT code's for one segregation energy each and any shift, and a finer k-mesh moved those by up to 0.02 eV. A longer search found no lower site for that energy. In eight more, with Li, Na, Cu, Br, Tl, Pb, Sc and Cd, r²SCAN in VASP came within 0.03 eV.", "limits": "This is one ordered interface at 0 K, with one dopant atom in each cell. It has no steps, dislocations, vacancies, clusters or second phases, which can dominate a real sample, and nothing tests whether so much of the dopant would dissolve.", "interface": "Calculated figures here are r²SCAN's, unless another method is named. The cell is a coherent (001) superlattice of 28 Å of GaAs and 29 Å of In₀.₂₅Ga₀.₇₅As, in the zinc-blende structure, at r²SCAN's lattice constant of GaAs (a = 5.667 Å). The In₀.₂₅Ga₀.₇₅As is compressed by 2.0% in the plane. The In₀.₂₅Ga₀.₇₅As is an ordered stand-in for the random alloy, in which every As has one In and three Ga neighbours. Its cation planes are alternately half In and pure Ga, and the boundary is taken at the plane of Ga before the first with In. The atoms and the period were relaxed in r²SCAN from the ideal lattice's sites. No intermixed or stepped interface was tried, and there are no dislocations.", "definitions": "The segregation energy is that of the cell with Fe on the lowest site found at the interface, less that with it on the lowest found in one side's interior, both in place of Ga or In. It is negative where the dopant prefers the interface, which reaches from about 3.5 Å under the boundary to 3.7 Å over it. The boundary is the height at which GaAs, below, meets In₀.₂₅Ga₀.₇₅As. The energies in sites count from that lowest site at the interface. Every cell is neutral and has one dopant, so in an interior too the dopants form a sheet. Its carriers can pass to the other side, 1 to 2 nm away, so that reference isn't a bulk crystal's at a set Fermi level. The shift is the rise that the dopant gives to the bands of In₀.₂₅Ga₀.₇₅As against those of GaAs, from the electrostatic potential at each side's deep atoms, followed along its slope to the boundary. Only one of the cell's two interfaces is doped. An offset is the edge of In₀.₂₅Ga₀.₇₅As less that of GaAs. Sites that replace different atoms are compared at the chemical potentials that the crystals GaAs and InGa₃As₄ set. It wasn't tried in place of As or as an interstitial, where it may lie lower.", "warnings": ["There is no value at a lower density, so how far the results are from a lone dopant's is untested."], "dopant_density_in_1e14_per_cm2": 1.56, "segregation_energy_eV": {"from the interior of GaAs": {"r2SCAN": -0.12, "HSE06": -0.11}, "from the interior of In₀.₂₅Ga₀.₇₅As": {"r2SCAN": 0.01, "HSE06": 0.01}}, "band_offset_shift_eV": {"r2SCAN": 0.02, "HSE06": 0.01}, "lowest_site_at_the_interface": {"relaxed_in": "r2SCAN", "place": "the second atomic layer of In₀.₂₅Ga₀.₇₅As", "sort": "in place of Ga", "height_over_the_boundary_A": 3.0, "neighbours": "4 As at 2.43 Å", "replaces_atom": 87, "moment_muB": {"r2SCAN": 5.0}}, "partition_energy_eV": {"inside In₀.₂₅Ga₀.₇₅As less inside GaAs": {"r2SCAN": -0.13, "HSE06": -0.11}}, "band_offsets_eV": {"r2SCAN": {"clean": {"valence": 0.11, "conduction": -0.23}, "doped": {"valence": 0.13, "conduction": -0.21}}, "HSE06": {"clean": {"valence": 0.12, "conduction": -0.24}, "doped": {"valence": 0.13, "conduction": -0.23}}}, "sites": [{"relaxed_in": "r2SCAN", "place": "the interior of GaAs", "sort": "in place of Ga", "height_over_the_boundary_A": -14.2, "neighbours": "4 As at 2.43 Å", "replaces_atom": 37, "moment_muB": {"r2SCAN": 5.0}, "counts_as_the_interface": false, "energy_eV": {"r2SCAN": 0.12, "HSE06": 0.11}}, {"relaxed_in": "r2SCAN", "place": "the seventh atomic layer of GaAs", "sort": "in place of Ga", "height_over_the_boundary_A": -8.5, "neighbours": "4 As at 2.43 Å", "replaces_atom": 53, "moment_muB": {"r2SCAN": 5.0}, "counts_as_the_interface": false, "energy_eV": {"r2SCAN": 0.12}}, {"relaxed_in": "r2SCAN", "place": "the third atomic layer of GaAs", "sort": "in place of Ga", "height_over_the_boundary_A": -2.8, "neighbours": "4 As at 2.43 to 2.44 Å", "replaces_atom": 71, "moment_muB": {"r2SCAN": 5.0}, "counts_as_the_interface": true, "energy_eV": {"r2SCAN": 0.12}, "band_offset_shift_eV": {"r2SCAN": 0.0}}, {"relaxed_in": "r2SCAN", "place": "the first atomic layer of GaAs", "sort": "in place of Ga", "height_over_the_boundary_A": 0.0, "neighbours": "4 As at 2.42 to 2.43 Å", "replaces_atom": 77, "moment_muB": {"r2SCAN": 5.0}, "counts_as_the_interface": true, "energy_eV": {"r2SCAN": 0.08, "HSE06": 0.07}, "band_offset_shift_eV": {"r2SCAN": -0.02, "HSE06": -0.01}}, {"relaxed_in": "r2SCAN", "place": "the second atomic layer of In₀.₂₅Ga₀.₇₅As", "sort": "in place of In", "height_over_the_boundary_A": 2.9, "neighbours": "4 As at 2.43 Å", "replaces_atom": 85, "moment_muB": {"r2SCAN": 5.0}, "counts_as_the_interface": true, "energy_eV": {"r2SCAN": 0.15}, "band_offset_shift_eV": {"r2SCAN": 0.0}}, {"relaxed_in": "r2SCAN", "place": "the second atomic layer of In₀.₂₅Ga₀.₇₅As", "sort": "in place of Ga", "height_over_the_boundary_A": 3.0, "neighbours": "4 As at 2.43 Å", "replaces_atom": 87, "moment_muB": {"r2SCAN": 5.0}, "counts_as_the_interface": true, "energy_eV": {"r2SCAN": 0.0, "HSE06": 0.0}, "band_offset_shift_eV": {"r2SCAN": 0.02, "HSE06": 0.01}}, {"relaxed_in": "r2SCAN", "place": "the interior of In₀.₂₅Ga₀.₇₅As", "sort": "in place of Ga", "height_over_the_boundary_A": 11.8, "neighbours": "4 As at 2.42 Å", "replaces_atom": 109, "moment_muB": {"r2SCAN": 5.0}, "counts_as_the_interface": false, "energy_eV": {"r2SCAN": 0.03}}, {"relaxed_in": "r2SCAN", "place": "the interior of In₀.₂₅Ga₀.₇₅As", "sort": "in place of Ga", "height_over_the_boundary_A": 14.7, "neighbours": "4 As at 2.43 Å", "replaces_atom": 119, "moment_muB": {"r2SCAN": 5.0}, "counts_as_the_interface": false, "energy_eV": {"r2SCAN": -0.01, "HSE06": -0.01}}], "change_in_an_electrons_potential_energy": {"about": "In r²SCAN, with the dopant on that lowest site: the median over the other atoms in slices of 4 Å, against the deep atoms of GaAs.", "height_over_the_boundary_A": [-26, -22, -18, -14, -10, -6, -2, 1, 6, 10, 14, 18, 22, 26, 29], "eV": [0.0, 0.0, 0.0, 0.0, 0.0, 0.0, 0.01, 0.03, 0.04, 0.01, 0.0, 0.0, 0.0, 0.0, 0.0]}, "structures": {"about": "Cartesian positions in Å, both relaxed in r²SCAN. The doped one has the lowest site at the interface, and began from PET-MAD's relaxed structure. Atoms count from 1.", "cell": [[8.0147, 0.0, 0.0], [0.0, 8.0147, 0.0], [0.0, 0.0, 57.7388]], "boundary_z": 27.62, "clean": ["As 4.007 2.028 0.699", "As -0.001 6.035 0.699", "As 4.007 5.987 0.699", "As -0.001 1.980 0.699", "Ga -0.001 0.000 2.137", "Ga 4.007 4.008 2.137", "Ga 4.007 0.000 2.095", "Ga -0.001 4.007 2.095", "As 2.012 0.000 3.533", "As 6.020 4.007 3.533", "As 6.001 0.000 3.533", "As 1.994 4.007 3.533", "Ga 2.003 2.004 4.950", "Ga 6.010 6.011 4.950", "Ga 2.003 6.011 4.950", "Ga 6.011 2.004 4.950", "As 4.007 2.006 6.367", "As 0.000 6.014 6.367", "As 4.007 6.008 6.367", "As 0.000 2.001 6.367", "Ga 0.000 0.000 7.786", "Ga 4.007 4.007 7.786", "Ga 4.007 0.000 7.781", "Ga -0.001 4.007 7.781", "As 2.004 0.000 9.200", "As 6.011 4.007 9.201", "As 6.010 0.000 9.201", "As 2.002 4.007 9.201", "Ga 2.003 2.003 10.618", "Ga 6.010 6.011 10.617", "Ga 2.003 6.011 10.617", "Ga 6.011 2.004 10.618", "As 4.007 2.003 12.034", "As 0.000 6.011 12.034", "As 4.007 6.010 12.034", "As 0.000 2.003 12.034", "Ga 0.000 0.000 13.451", "Ga 4.007 4.007 13.451", "Ga 4.007 -0.001 13.451", "Ga 0.000 4.007 13.451", "As 2.003 -0.001 14.868", "As 6.010 4.007 14.868", "As 6.011 0.000 14.868", "As 2.004 4.007 14.868", "Ga 2.003 2.003 16.285", "Ga 6.011 6.011 16.285", "Ga 2.003 6.010 16.285", "Ga 6.011 2.003 16.285", "As 4.007 2.002 17.702", "As 0.000 6.009 17.702", "As 4.007 6.011 17.702", "As 0.000 2.004 17.702", "Ga 0.000 -0.001 19.116", "Ga 4.007 4.007 19.117", "Ga 4.007 -0.001 19.121", "Ga 0.000 4.006 19.121", "As 2.001 -0.001 20.536", "As 6.008 4.007 20.536", "As 6.013 -0.001 20.536", "As 2.006 4.006 20.536", "Ga 2.003 2.003 21.953", "Ga 6.011 6.010 21.953", "Ga 2.003 6.010 21.952", "Ga 6.010 2.003 21.953", "As 4.007 1.994 23.369", "As -0.001 6.001 23.369", "As 4.007 6.020 23.369", "As -0.001 2.012 23.369", "Ga -0.001 -0.001 24.765", "Ga 4.007 4.007 24.765", "Ga 4.006 0.000 24.808", "Ga -0.001 4.007 24.808", "As 1.979 0.000 26.203", "As 5.986 4.007 26.203", "As 6.034 -0.001 26.203", "As 2.027 4.007 26.203", "Ga 2.003 2.003 27.622", "Ga 6.010 6.011 27.622", "Ga 2.002 6.011 27.622", "Ga 6.010 2.003 27.622", "As 4.006 1.900 29.031", "As -0.001 5.907 29.031", "As 4.006 6.116 29.031", "As -0.001 2.108 29.031", "In -0.002 0.000 30.529", "In 4.005 4.008 30.529", "Ga 4.006 0.001 30.583", "Ga -0.002 4.008 30.583", "As 2.067 0.001 32.084", "As 6.074 4.008 32.084", "As 5.945 0.001 32.084", "As 1.937 4.008 32.084", "Ga 2.002 2.005 33.498", "Ga 6.009 6.012 33.498", "Ga 2.002 6.012 33.497", "Ga 6.009 2.004 33.498", "As 4.006 1.923 34.911", "As -0.002 5.930 34.911", "As 4.005 6.093 34.911", "As -0.002 2.086 34.911", "In -0.001 0.001 36.434", "In 4.006 4.009 36.435", "Ga 4.006 0.001 36.441", "Ga -0.002 4.008 36.442", "As 2.079 0.001 37.966", "As 6.086 4.008 37.966", "As 5.934 0.001 37.965", "As 1.926 4.008 37.966", "Ga 2.003 2.005 39.379", "Ga 6.010 6.012 39.380", "Ga 2.002 6.012 39.379", "Ga 6.010 2.004 39.379", "As 4.006 1.927 40.793", "As -0.001 5.934 40.793", "As 4.006 6.090 40.793", "As -0.001 2.083 40.793", "In 0.000 0.001 42.320", "In 4.008 4.008 42.320", "Ga 4.007 0.001 42.320", "Ga 0.000 4.008 42.320", "As 2.081 0.001 43.848", "As 6.089 4.008 43.848", "As 5.933 0.001 43.847", "As 1.925 4.008 43.847", "Ga 2.003 2.005 45.261", "Ga 6.011 6.012 45.262", "Ga 2.003 6.012 45.261", "Ga 6.010 2.004 45.261", "As 4.007 1.928 46.675", "As 0.000 5.936 46.675", "As 4.007 6.088 46.675", "As 0.000 2.080 46.675", "In 0.000 0.001 48.206", "In 4.008 4.008 48.207", "Ga 4.007 0.001 48.199", "Ga 0.000 4.008 48.199", "As 2.085 0.001 49.730", "As 6.093 4.008 49.730", "As 5.930 0.000 49.729", "As 1.923 4.008 49.730", "Ga 2.004 2.004 51.143", "Ga 6.011 6.012 51.143", "Ga 2.004 6.011 51.143", "Ga 6.011 2.004 51.143", "As 4.007 1.939 52.557", "As 0.000 5.947 52.557", "As 4.007 6.076 52.557", "As 0.000 2.068 52.557", "In 0.000 0.000 54.111", "In 4.007 4.007 54.112", "Ga 4.007 0.000 54.058", "Ga 0.000 4.007 54.058", "As 2.108 0.000 55.610", "As 6.115 4.007 55.610", "As 5.906 0.000 55.609", "As 1.899 4.008 55.610", "Ga 2.003 2.004 57.019", "Ga 6.011 6.011 57.019", "Ga 2.003 6.011 57.019", "Ga 6.010 2.004 57.019"], "doped": ["As 4.004 2.025 0.681", "As -0.004 6.032 0.681", "As 4.003 5.984 0.681", "As -0.004 1.976 0.681", "Ga -0.004 -0.003 2.120", "Ga 4.003 4.004 2.120", "Ga 4.003 -0.003 2.076", "Ga -0.004 4.004 2.076", "As 2.009 -0.003 3.515", "As 6.017 4.004 3.515", "As 5.997 -0.003 3.515", "As 1.990 4.004 3.515", "Ga 2.000 2.001 4.931", "Ga 6.007 6.008 4.931", "Ga 2.000 6.008 4.931", "Ga 6.007 2.001 4.931", "As 4.003 2.004 6.348", "As -0.004 6.011 6.348", "As 4.003 6.006 6.348", "As -0.004 1.998 6.348", "Ga -0.004 -0.002 7.767", "Ga 4.003 4.005 7.767", "Ga 4.003 -0.002 7.762", "Ga -0.004 4.005 7.762", "As 2.001 -0.002 9.181", "As 6.008 4.005 9.181", "As 6.006 -0.002 9.181", "As 1.998 4.005 9.181", "Ga 1.999 2.002 10.598", "Ga 6.007 6.009 10.598", "Ga 1.999 6.009 10.598", "Ga 6.007 2.002 10.598", "As 4.003 2.003 12.015", "As -0.004 6.010 12.014", "As 4.003 6.010 12.015", "As -0.004 2.002 12.014", "Ga -0.004 -0.001 13.431", "Ga 4.003 4.006 13.431", "Ga 4.003 -0.001 13.431", "Ga -0.004 4.006 13.431", "As 1.999 0.000 14.848", "As 6.007 4.007 14.848", "As 6.007 0.000 14.848", "As 1.999 4.007 14.848", "Ga 1.999 2.003 16.265", "Ga 6.007 6.011 16.265", "Ga 1.999 6.011 16.265", "Ga 6.007 2.003 16.265", "As 4.003 2.003 17.681", "As -0.005 6.011 17.682", "As 4.003 6.012 17.681", "As -0.005 2.005 17.682", "Ga -0.005 0.001 19.096", "Ga 4.002 4.008 19.095", "Ga 4.002 0.001 19.100", "Ga -0.005 4.008 19.101", "As 1.997 0.001 20.515", "As 6.003 4.009 20.515", "As 6.008 0.001 20.515", "As 2.002 4.009 20.515", "Ga 2.000 2.005 21.931", "Ga 6.004 6.012 21.932", "Ga 2.000 6.012 21.932", "Ga 6.004 2.005 21.932", "As 4.002 1.996 23.350", "As -0.005 6.005 23.346", "As 4.002 6.022 23.350", "As -0.005 2.013 23.346", "Ga -0.006 0.001 24.745", "Ga 4.002 4.009 24.747", "Ga 4.002 0.002 24.790", "Ga -0.006 4.009 24.779", "As 1.973 0.001 26.184", "As 5.987 4.009 26.178", "As 6.030 0.001 26.184", "As 2.016 4.009 26.178", "Ga 1.996 2.009 27.601", "Ga 6.007 6.009 27.602", "Ga 1.996 6.009 27.602", "Ga 6.007 2.009 27.602", "As 4.001 1.866 29.004", "As -0.006 5.915 29.020", "As 4.001 6.150 29.004", "As -0.006 2.102 29.019", "In -0.005 0.002 30.540", "In 4.002 4.008 30.489", "Fe 4.002 0.001 30.559", "Ga -0.006 4.009 30.564", "As 2.101 0.000 32.073", "As 6.065 4.008 32.061", "As 5.903 0.001 32.073", "As 1.938 4.007 32.061", "Ga 1.995 2.005 33.482", "Ga 6.010 6.011 33.482", "Ga 1.995 6.010 33.482", "Ga 6.010 2.005 33.482", "As 4.002 1.924 34.894", "As -0.005 5.926 34.899", "As 4.002 6.092 34.894", "As -0.005 2.090 34.899", "In -0.003 0.000 36.416", "In 4.004 4.008 36.418", "Ga 4.004 0.000 36.423", "Ga -0.004 4.008 36.432", "As 2.077 -0.001 37.949", "As 6.082 4.007 37.952", "As 5.932 -0.001 37.948", "As 1.926 4.007 37.952", "Ga 2.001 2.002 39.364", "Ga 6.009 6.012 39.364", "Ga 2.001 6.012 39.364", "Ga 6.009 2.002 39.364", "As 4.005 1.924 40.778", "As -0.002 5.932 40.778", "As 4.005 6.088 40.778", "As -0.002 2.080 40.778", "In -0.002 -0.001 42.305", "In 4.006 4.006 42.304", "Ga 4.006 -0.001 42.305", "Ga -0.001 4.006 42.305", "As 2.080 -0.002 43.832", "As 6.087 4.005 43.832", "As 5.931 -0.002 43.832", "As 1.924 4.005 43.832", "Ga 2.002 2.001 45.246", "Ga 6.009 6.009 45.246", "Ga 2.002 6.009 45.246", "Ga 6.009 2.002 45.246", "As 4.006 1.925 46.660", "As -0.002 5.932 46.659", "As 4.006 6.084 46.659", "As -0.002 2.077 46.659", "In -0.003 -0.003 48.190", "In 4.005 4.005 48.191", "Ga 4.005 -0.003 48.183", "Ga -0.002 4.004 48.183", "As 2.082 -0.003 49.713", "As 6.090 4.004 49.714", "As 5.927 -0.003 49.714", "As 1.920 4.004 49.714", "Ga 2.001 2.000 51.127", "Ga 6.008 6.008 51.127", "Ga 2.001 6.008 51.127", "Ga 6.008 2.000 51.127", "As 4.004 1.936 52.540", "As -0.003 5.944 52.540", "As 4.004 6.072 52.540", "As -0.003 2.064 52.540", "In -0.004 -0.003 54.096", "In 4.004 4.004 54.095", "Ga 4.004 -0.004 54.041", "Ga -0.004 4.004 54.041", "As 2.105 -0.003 55.592", "As 6.112 4.004 55.592", "As 5.903 -0.003 55.592", "As 1.895 4.004 55.592", "Ga 2.000 2.000 57.002", "Ga 6.007 6.008 57.002", "Ga 2.000 6.008 57.002", "Ga 6.007 2.000 57.002"]}, "run_times": ["r²SCAN relaxation in our DFT code (160 atoms): 259 s on 16 vCPUs (AMD EPYC).", "search of the dopant's sites with the learned potential PET-MAD (160 atoms): 301 s on 16 vCPUs (AMD EPYC).", "r²SCAN relaxation in our DFT code, 22 runs (160 atoms): 447 to 1,052 s each on 32 vCPUs (AMD EPYC, Intel Xeon).", "r²SCAN single point in our DFT code, 12 runs (2 to 160 atoms): 5 to 770 s each on 16 vCPUs (AMD EPYC, Intel Xeon).", "r²SCAN single point in our DFT code, 8 runs (160 atoms): 583 to 1,952 s each on 60 vCPUs (AMD EPYC, Intel Xeon).", "r²SCAN single point in our DFT code (160 atoms): 466 s on 32 vCPUs (AMD EPYC).", "HSE06 single point in our DFT code, 2 runs (160 atoms): 216 to 228 s each on 32 vCPUs (AMD EPYC).", "HSE06 single point in our DFT code, 8 runs (160 atoms): 261 to 740 s each on 60 vCPUs (AMD EPYC, Intel Xeon).", "run in our DFT code that needed a larger machine, 3 runs (160 atoms): 553 to 827 s each on 60 vCPUs (Intel Xeon).", "r²SCAN band edges of a bulk crystal in our DFT code, 4 runs (2 to 8 atoms): 2 to 16 s each on 16 vCPUs (AMD EPYC).", "HSE06 band edges of a bulk crystal in our DFT code, 2 runs (2 to 8 atoms): 8 to 35 s each on 16 vCPUs (AMD EPYC)."]}